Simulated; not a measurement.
{"material": "amorphous SiO₂/largely crystalline HfO₂ with an oxide layer of 75% Th and 25% Mo", "family": "dipole layers between amorphous silica and largely crystalline hafnia", "design": {"dopant": "Mo", "codopant": "Th", "share": 75}, "added_cations_1e14_per_cm2": {"Mo": 1.81, "Th": 5.44}, "method": "Learned potentials made this structure. NEP89 quenched the two films, and PET-MAD relaxed them, and then, with every mass set to 25 u, melted the middle of the stack at 5000 K, held it at 3200 K for 4.5 ps, cooled it to 1400 K in 9 ps and then to 100 K, and relaxed it. r²SCAN at 500 eV (PAW, Γ point, dipole correction) then relaxed it for up to 12 steps, towards 0.12 eV/Å. Atoms tagged 0 stayed where the potentials put them, and those tagged 2 moved as one body. The undoped stacks' and crystalline oxides' values were calculated beforehand in the DFT code, with the same PAW files. A threshold shift is the vacuum step of a blank, which is the same stack with a layer of HfO₂, less this stack's.", "check_against_measurements": "This method missed its check: for six elements, differences between mean shifts were 0.32 V off, where 0.25 was allowed and predicting no change gives 0.44. That supports a large change's direction, and not its size. The other quantities are unchecked. No measured shift was compared for Mo. No measured shift was compared for Th.", "limits": "There is no silicon channel, gate metal or fixed charge, and the layer was put at the interface by hand. The potentials have no explicit long-range electrostatics. PET-MAD's energies favour large dipoles more than r²SCAN's do, so it probably exaggerates differences between layers. The slab's free faces can set its gap. The melt's height is fixed by an assumed volume for each oxide, which the added thickness mostly repeats.", "note": "This is one small glass. Its step scatters from glass to glass by 0.6 to 1.2 V, depending on the layer, so only the mean of many is a prediction. A state's shares are as the DFT code divides it among the atoms, and another division would give other shares.", "zero_of_the_shifts": "The blank only adds HfO₂ to HfO₂, which should shift nothing, yet its vacuum step lies 0.26 ± 0.05 V from that of the stack with no layer, for an unknown cause. So the zero of these shifts is unsure by about that much, and those from the blank were mostly more negative than the measured ones.", "threshold_shift_of_all_cells_V": {"mean": -0.302, "standard_error": 0.068, "cells": 125, "mean_from_the_stack_with_no_layer": -0.033}, "r2SCAN": {"vacuum_step_hafnia_less_silica_eV": 0.091, "slab_gap_eV": 2.598, "highest_filled_state_shares": {"Si": 0.02, "O": 0.96, "Hf": 0.02, "Th": 0.0, "Mo": 0.0}, "lowest_empty_state_shares": {"Si": 0.01, "O": 0.38, "Hf": 0.01, "Th": 0.01, "Mo": 0.58}, "threshold_shift_V": -0.488, "largest_force_left_eV_per_angstrom": 0.112, "dopants": {"Mo": {"effective_coordination_number": 4.51, "oxygen_bond_angstrom": 1.847, "share_of_its_oxygens_on_Si": 0.3, "share_of_its_oxygens_on_Hf": 0.3}, "Th": {"effective_coordination_number": 5.25, "oxygen_bond_angstrom": 2.329, "share_of_its_oxygens_on_Si": 0.11, "share_of_its_oxygens_on_Hf": 0.71}}, "Si_O_Si_bridges": 43, "oxygens_on_one_Si": 10, "O_O_bonds": 0}, "structure_from_the_learned_potentials": {"cell_angstrom": [10.5, 10.5, 31.0], "elements": "Si O O Si Si Si Si O O Si Si O Si O O O O O O Si O O Si O O O O Si O Si O Si O O O O O O Si O O O Si O Si O Si Si O Si O Si Si O O Si O O O O O O O Si O Si O O O O O O O O O O Hf O O O O O O Hf Hf O Hf Hf Hf Hf O Hf O O Hf Hf Hf O O O O O O Hf Hf O O O O O O O Hf O O Hf O O O O O Hf O Hf O O O O O O O Hf O Hf O Hf Hf O O O Hf O Hf Hf O Th O O O O O O O O Th O O Mo Th O O Th O Th Mo O Th O O O", "tags": "11100111110010101000110110011010100010101011100001110010100110110111010111121121121111111211121121112122112111212211122121112212122112112111221111111111111111111111111111", "positions_angstrom": [[1.003, 0.075, 13.028], [4.5, 4.425, 10.753], [2.06, 0.857, 12.101], [3.596, 3.694, 6.602], [5.059, 10.08, 8.422], [8.886, 2.915, 11.56], [2.491, 7.9, 16.748], [10.068, 10.184, 12.352], [0.64, 1.001, 14.295], [4.462, 4.288, 12.383], [6.963, 6.134, 8.189], [6.933, 4.547, 8.48], [9.264, 10.437, 10.959], [4.485, 0.013, 5.212], [5.927, 4.591, 13.078], [4.47, 0.942, 7.726], [9.69, 1.136, 19.074], [0.477, 1.61, 7.869], [4.698, 9.013, 7.274], [1.615, 8.083, 7.061], [8.942, 3.126, 15.556], [10.213, 5.769, 9.355], [4.222, 6.594, 6.555], [10.221, 3.449, 10.878], [7.695, 3.686, 10.792], [10.227, 4.294, 7.211], [6.672, 10.283, 8.588], [4.678, 9.336, 11.46], [9.015, 3.253, 13.13], [5.058, 1.201, 6.209], [8.528, 1.334, 11.338], [3.952, 9.093, 5.81], [10.249, 0.116, 9.728], [4.401, 7.62, 5.274], [2.312, 8.982, 5.852], [0.42, 6.954, 6.988], [3.765, 8.455, 12.519], [8.428, 6.353, 7.487], [4.318, 3.233, 9.635], [5.656, 6.439, 7.297], [3.998, 2.751, 12.713], [4.059, 3.789, 8.15], [3.494, 1.525, 11.769], [3.33, 2.106, 10.261], [7.132, 3.224, 9.352], [4.502, 2.638, 5.758], [7.608, 0.792, 7.69], [0.862, 3.185, 7.686], [8.03, 2.126, 8.561], [7.396, 7.915, 10.852], [3.4, 5.334, 13.005], [0.558, 4.634, 10.173], [9.959, 5.845, 7.728], [2.048, 3.235, 6.586], [8.334, 9.203, 10.552], [10.395, 0.1, 8.123], [6.955, 7.091, 9.527], [1.39, 3.783, 9.113], [3.802, 5.15, 5.954], [4.429, 9.501, 9.828], [4.622, 0.375, 11.955], [8.996, 0.065, 7.26], [1.52, 9.144, 13.5], [2.989, 8.69, 13.968], [0.916, 9.347, 7.862], [1.782, 5.12, 12.801], [5.742, 2.466, 9.596], [6.104, 8.589, 11.634], [6.688, 1.162, 6.374], [1.601, 5.271, 11.19], [2.917, 7.122, 7.47], [8.042, 7.07, 12.04], [3.815, 0.226, 21.735], [1.242, 3.824, 21.285], [9.221, 7.63, 22.124], [6.788, 0.34, 25.788], [9.651, 7.629, 16.708], [7.787, 6.876, 16.42], [8.718, 6.116, 24.148], [8.926, 5.434, 20.988], [3.875, 8.648, 17.216], [9.982, 4.076, 23.407], [1.085, 8.754, 16.983], [8.934, 2.318, 17.48], [0.966, 5.032, 17.67], [4.665, 0.61, 16.83], [0.343, 9.999, 18.752], [4.246, 4.02, 19.625], [0.207, 2.466, 22.533], [5.316, 5.916, 24.658], [5.08, 4.69, 17.913], [5.579, 2.415, 22.815], [6.074, 10.312, 19.574], [3.628, 9.508, 24.616], [5.895, 6.823, 20.914], [10.376, 5.957, 22.684], [7.655, 7.694, 23.442], [6.784, 2.258, 21.131], [1.796, 1.078, 18.33], [7.27, 6.992, 19.408], [6.7, 4.918, 25.632], [3.959, 2.858, 15.98], [0.42, 7.617, 23.912], [5.548, 9.959, 24.598], [2.61, 7.284, 20.424], [9.379, 2.597, 21.022], [7.462, 2.783, 23.698], [6.182, 6.274, 22.871], [0.719, 6.83, 20.868], [3.505, 5.462, 20.894], [2.04, 2.58, 23.533], [1.033, 3.565, 16.19], [2.792, 0.651, 23.361], [6.114, 7.987, 24.768], [7.269, 1.427, 16.596], [9.277, 7.3, 20.014], [6.072, 4.809, 20.488], [6.434, 0.372, 22.981], [4.674, 4.203, 23.635], [7.383, 3.198, 18.481], [3.562, 6.648, 25.16], [2.899, 4.182, 22.528], [0.065, 5.936, 16.031], [7.891, 3.822, 20.316], [8.597, 9.374, 24.059], [9.941, 0.908, 23.503], [2.272, 3.849, 18.83], [8.953, 2.504, 25.738], [10.09, 3.709, 18.545], [1.889, 5.742, 23.126], [4.508, 1.394, 24.184], [0.846, 2.515, 19.71], [9.861, 9.494, 20.741], [8.23, 1.032, 24.619], [3.332, 7.902, 22.123], [10.252, 9.323, 22.854], [8.354, 4.159, 24.833], [4.125, 2.907, 21.419], [1.259, 1.181, 21.212], [4.571, 7.543, 19.597], [2.512, 7.775, 23.916], [1.507, 9.706, 23.664], [10.362, 4.457, 14.578], [5.621, 2.602, 17.127], [6.447, 4.088, 15.783], [5.779, 6.82, 17.521], [4.637, 2.184, 18.86], [2.697, 7.57, 15.135], [9.957, 0.724, 16.609], [1.383, 3.676, 13.471], [6.94, 2.116, 13.934], [6.585, 9.933, 14.617], [2.42, 6.552, 17.698], [6.858, 8.487, 21.672], [8.75, 0.65, 14.799], [0.666, 6.025, 13.504], [9.274, 8.763, 18.376], [7.227, 3.826, 14.236], [7.414, 7.51, 14.12], [2.02, 9.097, 19.615], [10.146, 6.408, 18.435], [7.625, 0.165, 20.864], [3.681, 9.944, 14.768], [3.9, 0.073, 19.562], [5.359, 9.656, 15.932], [8.355, 5.361, 14.227], [2.254, 1.695, 15.989], [6.403, 9.118, 17.237], [5.424, 7.732, 15.302], [9.068, 8.782, 15.037]]}, "structure_after_r2SCAN": {"cell_angstrom": [10.5, 10.5, 31.0], "elements": "Si O O Si Si Si Si O O Si Si O Si O O O O O O Si O O Si O O O O Si O Si O Si O O O O O O Si O O O Si O Si O Si Si O Si O Si Si O O Si O O O O O O O Si O Si O O O O O O O O O O Hf O O O O O O Hf Hf O Hf Hf Hf Hf O Hf O O Hf Hf Hf O O O O O O Hf Hf O O O O O O O Hf O O Hf O O O O O Hf O Hf O O O O O O O Hf O Hf O Hf Hf O O O Hf O Hf Hf O Th O O O O O O O O Th O O Mo Th O O Th O Th Mo O Th O O O", "tags": "11100111110010101000110110011010100010101011100001110010100110110111010111121121121111111211121121112122112111212211122121112212122112112111221111111111111111111111111111", "positions_angstrom": [[0.885, 0.116, 13.041], [4.428, 4.404, 10.759], [1.926, 0.924, 12.111], [3.596, 3.694, 6.602], [5.059, 10.08, 8.422], [8.817, 2.931, 11.54], [2.259, 7.945, 16.682], [9.918, 10.322, 12.386], [0.55, 0.942, 14.384], [4.375, 4.258, 12.39], [6.963, 6.134, 8.189], [6.933, 4.547, 8.48], [9.171, 10.473, 10.945], [4.485, 0.013, 5.212], [5.837, 4.561, 13.08], [4.47, 0.942, 7.726], [9.388, 1.217, 19.124], [0.477, 1.61, 7.869], [4.698, 9.013, 7.274], [1.615, 8.083, 7.061], [8.809, 3.071, 15.552], [10.212, 5.765, 9.35], [4.222, 6.594, 6.555], [10.161, 3.422, 10.836], [7.64, 3.732, 10.786], [10.227, 4.294, 7.211], [6.672, 10.283, 8.588], [4.577, 9.307, 11.442], [8.936, 3.242, 13.109], [5.058, 1.201, 6.209], [8.41, 1.374, 11.23], [3.952, 9.093, 5.81], [10.19, 0.08, 9.726], [4.401, 7.62, 5.274], [2.312, 8.982, 5.852], [0.42, 6.954, 6.988], [3.651, 8.415, 12.477], [8.428, 6.353, 7.487], [4.286, 3.214, 9.638], [5.656, 6.439, 7.297], [3.913, 2.722, 12.701], [4.059, 3.789, 8.15], [3.39, 1.511, 11.758], [3.291, 2.076, 10.236], [7.11, 3.221, 9.348], [4.502, 2.638, 5.758], [7.608, 0.792, 7.69], [0.862, 3.185, 7.686], [8.03, 2.126, 8.561], [7.327, 7.905, 10.88], [3.321, 5.292, 13.039], [0.526, 4.61, 10.174], [9.959, 5.845, 7.728], [2.048, 3.235, 6.586], [8.248, 9.216, 10.616], [10.395, 0.1, 8.123], [6.943, 7.095, 9.525], [1.39, 3.783, 9.113], [3.802, 5.15, 5.954], [4.391, 9.497, 9.804], [4.492, 0.338, 11.954], [8.996, 0.065, 7.26], [1.383, 9.134, 13.352], [2.828, 8.684, 13.9], [0.916, 9.347, 7.862], [1.702, 5.072, 12.841], [5.72, 2.463, 9.597], [6.001, 8.562, 11.625], [6.688, 1.162, 6.374], [1.533, 5.235, 11.229], [2.917, 7.122, 7.47], [7.938, 7.063, 12.084], [3.545, 0.342, 21.762], [0.971, 3.954, 21.29], [8.947, 7.778, 22.136], [6.509, 0.499, 25.792], [9.416, 7.645, 16.714], [7.544, 6.91, 16.41], [8.439, 6.275, 24.152], [8.651, 5.583, 20.999], [3.604, 8.75, 17.159], [9.703, 4.235, 23.411], [0.84, 8.766, 16.906], [8.689, 2.352, 17.52], [0.745, 5.101, 17.666], [4.408, 0.689, 16.756], [0.058, 10.114, 18.67], [3.99, 4.114, 19.624], [-0.073, 2.628, 22.562], [5.036, 6.075, 24.662], [4.865, 4.74, 17.904], [5.297, 2.576, 22.834], [5.782, 10.46, 19.581], [3.349, 9.666, 24.62], [5.644, 6.991, 20.91], [10.095, 6.116, 22.708], [7.375, 7.853, 23.446], [6.531, 2.439, 21.158], [1.549, 1.174, 18.35], [7.018, 7.104, 19.393], [6.421, 5.076, 25.636], [3.81, 2.974, 15.937], [0.141, 7.776, 23.916], [5.269, 10.118, 24.602], [2.329, 7.401, 20.426], [9.13, 2.754, 21.01], [7.183, 2.942, 23.703], [5.895, 6.438, 22.859], [0.449, 6.972, 20.892], [3.201, 5.577, 20.852], [1.761, 2.738, 23.537], [0.887, 3.635, 16.181], [2.513, 0.81, 23.365], [5.834, 8.146, 24.772], [7.058, 1.454, 16.647], [9.034, 7.444, 20.023], [5.801, 4.966, 20.472], [6.154, 0.531, 22.985], [4.395, 4.362, 23.639], [7.162, 3.286, 18.497], [3.282, 6.806, 25.164], [2.621, 4.343, 22.528], [-0.205, 5.946, 16.03], [7.616, 3.977, 20.326], [8.317, 9.532, 24.064], [9.661, 1.067, 23.507], [2.025, 3.937, 18.85], [8.673, 2.662, 25.742], [9.867, 3.768, 18.488], [1.609, 5.901, 23.13], [4.229, 1.552, 24.189], [0.582, 2.633, 19.75], [9.574, 9.602, 20.711], [7.951, 1.191, 24.623], [3.054, 8.028, 22.116], [9.979, 9.471, 22.867], [8.075, 4.318, 24.837], [3.851, 3.046, 21.423], [0.987, 1.31, 21.252], [4.306, 7.68, 19.584], [2.232, 7.934, 23.92], [1.227, 9.865, 23.668], [10.232, 4.442, 14.583], [5.4, 2.678, 17.141], [6.324, 4.088, 15.774], [5.525, 6.899, 17.542], [4.34, 2.272, 18.823], [2.49, 7.596, 15.078], [9.763, 0.695, 16.717], [1.272, 3.631, 13.483], [6.855, 2.081, 13.933], [6.399, 9.942, 14.627], [2.218, 6.597, 17.627], [6.618, 8.64, 21.652], [8.592, 0.623, 14.864], [0.603, 5.995, 13.545], [9.025, 8.823, 18.338], [7.125, 3.795, 14.248], [7.184, 7.486, 14.154], [1.729, 9.19, 19.559], [9.946, 6.49, 18.458], [7.366, 0.337, 20.842], [3.51, 9.948, 14.684], [3.601, 0.167, 19.58], [5.134, 9.714, 15.922], [8.218, 5.324, 14.232], [2.115, 1.774, 16.027], [6.145, 9.191, 17.246], [5.205, 7.759, 15.314], [8.853, 8.783, 15.025]]}, "run_times": ["melt and quench of 2 cells with the learned potential PET-MAD, 64 runs (170 atoms): 2,316 to 6,025 s each on 4 vCPUs (AMD EPYC, Intel Xeon).", "r²SCAN relaxation, 127 runs (170 atoms): 137 to 1,621 s each on 16 vCPUs (AMD EPYC, Intel Xeon).", "HSE06 single point, 4 runs (170 atoms): 528 to 2,302 s each on 16 vCPUs (AMD EPYC, Intel Xeon)."]}